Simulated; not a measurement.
{"formula": "SnVF4", "space_group": "Cmmm", "property": "Mössbauer parameters", "of": {"nucleus": "119Sn"}, "method": {"name": "r²SCAN", "program": "dft", "known_error": "In our tests its isomer shifts missed 27 measured ones by 0.12 mm/s on average, and its splittings were typically a quarter off, and too large for tin(II)."}, "notes": ["The parameters are for atoms at rest. Velocities are for the γ ray of 23.87 keV. They are calculated without the U, on the structure and in the magnetic order that r²SCAN+U gave. The splitting has the sign of eQVzz, for the excited level's tabulated quadrupole moment Q of −132 mb (Stone, IAEA, INDC(NDS)-0833, 2021).", "The hyperfine field rests on the calculated magnetic order, leaves out its orbital and dipolar parts, and isn't given as a value. At Sb in Pd₂MnSb it was 15% too large (Phys. Rev. C 13, OSTI 7362589).", "The isomer shift is against CaSnO₃ or SnO₂, from the density at the nucleus by a straight line that is fitted to the measured shifts of 27 sites. How well it ranks similar crystals hasn't been tested.", "Spin–orbit coupling is left out, which can move the gradients at and beside Sn. In our tests it moved some heavy elements' by next to nothing, and Bi's in Bi₂Se₃ by over half.", "The gradients are those of the magnetic state, whose order, uneven filling of the orbitals or slight distortion can give a site a gradient or an asymmetry that the structure's symmetry forbids.", "Where the asymmetry is near 1, the signs and Vzz's axis say little.", "The remaining notes are on the crystal's structure and ground state.", "In our tests on five chlorides and bromides, the gap in r²SCAN with a U was up to 1.5 eV too narrow. We have tested no fluoride, whose gap may be several eV too narrow.", "r²SCAN+U can choose the wrong magnetic order, or give one to a crystal that really has none."], "caution": "The crystal's structure or ground state is in some doubt; see the notes after the results.", "structure": {"cell": {"a": 7.308, "b": 7.466, "c": 3.43}, "sites": [["Sn", "2a", 0, 0, 0], ["V", "2c", 0.5, 0, 0.5], ["F", "4g", 0.326, 0, 0], ["F", "4j", 0, 0.2231, 0.5]], "relaxed_in": "r²SCAN+U (U = 1 eV on V)", "starting_structure": "a calculated one from the Alexandria database"}, "values": {"sites": {"Sn": {"isomer_shift_mm_per_s": 4.54, "quadrupole_splitting_mm_per_s": 0.11, "Vzz_1e21_V_per_m2": -1.21, "asymmetry": 0.91, "Vzz_axis": "along c", "contact_hyperfine_field_T": null}}}, "ground_state": {"method": "r²SCAN+U", "program": "dft", "energy_above_hull_meV_per_atom": 158, "magnetic_order": "ferromagnetic", "kind_of_order_is_decided_in_this_method": false}, "notes_on_the_results": {"notes": ["At Sn the calculation gives a contact hyperfine field of −8.9 T, counted as positive along the crystal's net spin moment.", "By Löwdin's projections, Sn's valence shell holds 1.89 s and 0.95 p electrons, of which the p orbital along the axis of Vzz holds 0.35 electrons, and the two across it 0.30 each on average. These counts move charge from anions to cations, so they compare only between sites with like neighbours, and to about 0.03 electron. In our tests an imbalance of under 0.2 electron followed the gradient poorly. In a few test crystals an s electron was worth about +3.6 mm/s of shift, and a p electron −0.4.", "The remaining notes are on the crystal's structure and ground state.", "The magnetic order is undecided, since the lowest states are too close to rank with confidence.", "The gap depends on the order: in r²SCAN+U and on the same k-points, another state, with opposed spins and no net moment, has a gap that is 0.08 eV wider."]}, "run_times": {"this_property": ["r²SCAN single point, 2 runs (6 atoms, spin-polarised): 7 s (120 k-points) and 10 s (400 k-points) on 4 vCPUs (AMD EPYC).", "r²SCAN single point with electric field gradients (6 atoms, 400 k-points, spin-polarised): 22 s on 4 vCPUs (AMD EPYC).", "r²SCAN single point (6 atoms, 400 k-points, spin-polarised): 24 s on 4 vCPUs (AMD EPYC).", "Together these used 4.2 vCPU-minutes."]}}